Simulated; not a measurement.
{"formula": "FeCoAs4", "space_group": "P2/m", "property": "electric field gradients and quadrupole couplings", "method": {"name": "r²SCAN", "program": "dft", "known_error": "In our tests on 74 crystals, none a known magnet or with a U, 83 quadrupole couplings lay typically 10% from the measured ones, but small ones can be far off, and in four salts with nearly degenerate d orbitals Fe's Mössbauer splittings were mostly 1.6 to 3 times too large."}, "notes": ["The gradients are for atoms at rest. Vzz is the tensor's principal value of largest size. A coupling is the size of eQVzz/h, for the isotope's tabulated quadrupole moment Q (Stone, IAEA, INDC(NDS)-0833, 2021). A site's number counts its element's sites in the structure's order.", "The gradients are those of the magnetic state, whose order, uneven filling of the orbitals or slight distortion can give a site a gradient or an asymmetry that the structure's symmetry forbids. Where it makes a site's atoms differ, the largest is given. An NQR line leaves out the hyperfine field of that order, which would split it.", "The remaining notes are on the crystal's structure and ground state.", "r²SCAN puts the magnetic metals Cr, Fe and Co too low in energy beside many of their compounds, so one that has been made can seem unstable, most of all where that element is among its competing phases.", "r²SCAN can give a metal moments that are too large, or that the real one lacks, and can choose the wrong order."], "caution": "Some of these results are doubtful; see the notes after them.", "structure": {"cell": {"a": 5.185, "b": 2.983, "c": 5.94, "beta": 90.1}, "sites": [["Fe", "1a", 0, 0, 0], ["Co", "1h", 0.5, 0.5, 0.5], ["As", "2m", 0.1797, 0, 0.3618], ["As", "2n", 0.3167, 0.5, 0.867]], "relaxed_in": "r²SCAN", "starting_structure": "a calculated one from the Materials Project"}, "values": {"sites": {"Fe": {"Vzz_1e21_V_per_m2": 5.73, "asymmetry": 0.82}, "Co": {"Vzz_1e21_V_per_m2": 8.1, "asymmetry": 0.91, "isotope": "59Co", "quadrupole_coupling_size_MHz": 82.2, "highest_NQR_line_MHz": 16.0}, "As1": {"Vzz_1e21_V_per_m2": -18.2, "asymmetry": 0.48, "Vzz_axis": "towards a neighbouring Fe", "isotope": "75As", "quadrupole_coupling_size_MHz": 137, "highest_NQR_line_MHz": 70.9}, "As2": {"Vzz_1e21_V_per_m2": -15.5, "asymmetry": 0.16, "Vzz_axis": "at 43° to its shortest bond (to Fe)", "isotope": "75As", "quadrupole_coupling_size_MHz": 116, "highest_NQR_line_MHz": 58.4}}}, "ground_state": {"method": "r²SCAN", "program": "dft", "energy_above_hull_meV_per_atom": 18, "magnetic_order": "ferrimagnetic", "kind_of_order_is_decided_in_this_method": false}, "notes_on_the_results": {"notes": ["By Löwdin's projections, As1's p orbital along the axis of Vzz holds 1.31 electrons, and the two across it 1.06 each on average; As2's p orbital along the axis of Vzz holds 1.30 electrons, and the two across it 1.07 each on average. These counts move charge from anions to cations, so they compare only between sites with like neighbours, and to about 0.03 electron. In our tests such counts followed large changes of a gradient, but not always those of about 10%.", "At Fe and Co, a coarser mesh of k-points may change the gradient by up to a quarter, or by 0.04 × 10²¹ V/m² where it is small.", "Where the asymmetry is near 1, Vzz's sign and axis say little.", "The remaining notes are on the crystal's structure and ground state.", "The magnetic order is undecided, since the lowest states are too close to rank with confidence."]}, "run_times": {"this_property": ["r²SCAN single point with electric field gradients, 2 runs (6 atoms, spin-polarised): 87 s (2,016 k-points) and 5.5 min (4,180 k-points) on 16 vCPUs (AMD EPYC).", "r²SCAN single point (6 atoms, 924 k-points, spin-polarised): 55 s on 16 vCPUs (AMD EPYC).", "Together these used 2.1 vCPU-hours."]}}